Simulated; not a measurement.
{"formula": "VOBr2", "space_group": "Immm", "property": "Bader charges", "method": {"name": "r²SCAN+U+rVV10 (U = 1 eV on V), with Bader's analysis of the density", "program": "our DFT code", "known_error": "In our tests on over 100 crystals, our DFT code's and VASP's mean charges of an element differed by 0.01 e in the median, and by about 0.3 e at most, in perchlorates, where our DFT code's match a calculation with all the electrons."}, "notes": ["A Bader charge is not an oxidation state: in a salt it's usually smaller, and in an alloy it also counts how the atoms share the space.", "Our own script averages the atoms' charges, and gives any maximum of the density on a bond between two like atoms of a non-metal or metalloid to those atoms.", "The remaining notes are on the crystal's structure and ground state.", "A real form can lie above another if it is made at high pressure or temperature. DFT can also misrank two forms, as r²SCAN puts rutile above anatase, and hcp Co above bcc.", "In our tests on five chlorides and bromides, the gap in r²SCAN with a U was up to 1.5 eV too narrow.", "r²SCAN+U+rVV10 can choose the wrong magnetic order, or give one to a crystal that really has none.", "A U can give moments to a compound with one d electron that really has none, as it does the metal SrVO₃, and VO₂, whose ions really pair."], "caution": "The crystal's structure or ground state is in some doubt; see the notes after the results.", "values": {"mean_charges_e": {"V": 1.95, "O": -1.03, "Br": -0.46}, "mean_basin_volumes_Å3": {"V": 8.5, "O": 13.5, "Br": 30.7}}, "structure": {"cell": {"a": 3.587, "b": 3.651, "c": 12.743}, "sites": [["V", "2a", 0, 0, 0], ["O", "2b", 0, 0.5, 0.5], ["Br", "4j", 0.5, 0, 0.3606]], "relaxed_in": "r²SCAN+U+rVV10 (U = 1 eV on V)", "starting_structure": "a calculated one from the Materials Project"}, "ground_state": {"method": "r²SCAN+U+rVV10", "program": "our DFT code", "energy_above_hull_meV_per_atom": 26, "magnetic_order": "ferromagnetic", "kind_of_order_is_decided_in_this_method": false}, "notes_on_the_results": {"notes": ["The remaining notes are on the crystal's structure and ground state.", "The crystal lies 26 meV per atom above another structure of this formula, one built by analogy with a form of NbOBr₂, in space group Imm2.", "The magnetic order is undecided, since the lowest states are too close to rank with confidence."]}, "run_times": {"this_property": ["Our DFT code, r²SCAN+U+rVV10 single point with Bader charges (4 atoms, 480 k-points, spin-polarised): 27 s on 4 vCPUs (AMD EPYC)."]}}